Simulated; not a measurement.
{"formula": "USbSe4", "space_group": "C2/m", "property": "orbital make-up of the electronic states", "method": {"name": "r²SCAN+rVV10, with Löwdin's projections of the states", "program": "our DFT code", "known_error": "In our tests on 61 crystals, our DFT code and VASP agreed within 0.05 eV on a centre and 1 point on a share nine times in ten, but another choice of orbitals often changes a share by 10 to 60% of itself, and typically moves a centre by 0.1 eV, or by 0.3 for an early metal's d and 0.7 for a metal's p."}, "notes": ["Our DFT code projects the states on free atoms' orbitals, made orthogonal by Löwdin's method, and our own script averages over energy, so counts and shares are approximate.", "A shell's centre is the mean energy of the middle 80% of its filled states, over all its element's atoms, and its marks are the means around their 10% and 90% points. Its count includes its share of the bonds, so a formally empty shell has one too.", "Energies are from the valence-band top, and states are counted down to −12 eV, or −17 for U 6d, Sb 5s, Sb 5p and Se 4p. A shell may have gaps between its marks, so its centre is a mean and needn't be a level. Weight in a distant band can pull a mark far out, and the centre too.", "In reality the 5f states of U are much changed by spin–orbit coupling and by correlation, which are left out, so their figures are only a rough guide.", "The shares of the highest filled and the lowest empty state are means over any states that are degenerate with them. Those within 0.3 eV can differ, since a flatter band nearby can outweigh that state.", "The rest of the states lies in shells that aren't named, such as most elements' outer s, or in no orbital, as between the atoms. Most metals' empty p shells aren't projected on, so their neighbours' counts and shares take in part of that weight.", "The d shell of U is wide enough to take in part of the neighbours' states, so its weight in the filled states can be too high.", "These states are calculated without spin–orbit coupling, which would split Sb 5p and Se 4p.", "The remaining notes are on the crystal's structure and ground state.", "A partly filled 5f shell has several states in r²SCAN, and a calculation can end in one that is up to 0.1 eV per atom above the lowest, with another gap and another ranking of the magnetic orders.", "The ground state's moments on uranium are the spins alone, without the orbital moments that spin–orbit coupling brings. The real moments on uranium, and their order, may be quite different, or they may vanish.", "r²SCAN puts the filled 5f levels of uranium too high and the empty ones too low, so the real gap may be much wider than r²SCAN's.", "With spin–orbit coupling a gap in r²SCAN+rVV10 is usually too narrow, so it needn't be nearer the real one than the gap without.", "r²SCAN+rVV10 can choose the wrong magnetic order, or give one to a crystal that really has none."], "values": {"filled_shells": {"U 6d": {"electrons_per_atom": 2.6, "centre_eV": null, "lower_mark_eV": null, "upper_mark_eV": -1.1}, "U 5f": {"electrons_per_atom": 2.8, "centre_eV": -1.02, "lower_mark_eV": -2.2, "upper_mark_eV": -0.4}, "Sb 5s": {"electrons_per_atom": 1.9, "centre_eV": -8.0, "lower_mark_eV": -12.5, "upper_mark_eV": -0.6}, "Sb 5p": {"electrons_per_atom": 2.3, "centre_eV": null, "lower_mark_eV": null, "upper_mark_eV": -2.3}, "Se 4p": {"electrons_per_atom": 4.3, "centre_eV": -2.26, "lower_mark_eV": -4.1, "upper_mark_eV": -0.9}}, "shares_within_0.3_eV_of_the_valence_band_top_percent": {"Se 4p": 53, "U 5f": 21, "Sb 5s": 16, "U 6d": 7, "Sb 5p": 1, "the rest": 2}, "shares_within_0.3_eV_of_the_conduction_band_bottom_percent": {"U 5f": 81, "Se 4p": 12, "U 6d": 3, "Sb 5p": 1, "the rest": 2}, "shares_of_the_highest_filled_state_percent": {"Se 4p": 47, "U 5f": 35, "Sb 5s": 14, "the rest": 3}, "shares_of_the_lowest_empty_state_percent": {"U 5f": 78, "U 6d": 10, "Se 4p": 9, "Sb 5p": 1, "Sb 5s": 1, "the rest": 2}}, "structure": {"cell": {"a": 14.051, "b": 4.1, "c": 7.077, "beta": 120.18}, "sites": [["U", "2a", 0, 0, 0], ["Sb", "2d", 0, 0.5, 0.5], ["Se", "4i", 0.1257, 0, 0.8076], ["Se", "4i", 0.3748, 0, 0.7163]], "relaxed_in": "r²SCAN+rVV10", "starting_structure": "a calculated one from the Alexandria database"}, "ground_state": {"method": "r²SCAN+rVV10", "program": "our DFT code", "energy_above_hull_meV_per_atom": 52, "magnetic_order": "antiferromagnetic"}, "notes_on_the_results": {"notes": ["Part of U 6d lies far down, among the s bands, which pull its lower mark down to −12.7 eV, and can pull its centre too, which comes out at −4.20 eV, so neither is given as a value.", "Part of Sb 5p lies far down, among the s bands, which pull its lower mark down to −10.6 eV, and can pull its centre too, which comes out at −4.20 eV, so neither is given as a value."]}, "run_times": {"this_property": ["Our DFT code, r²SCAN+rVV10 single point with density of states (12 atoms, 100 k-points, 648-point k-mesh for the density of states, spin-polarised): 4.2 min on 16 vCPUs (Intel Xeon)."]}}